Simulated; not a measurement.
{"material": "Pt3Te4", "space_group": "R-3m (166)", "method": "Plane-wave PAW DFT in our DFT code, on a perfect, fully ordered crystal, which may really be disordered, or stable only at another pressure or temperature. The main method, r²SCAN, relaxed it at 0 K within its space group, and searched its primitive cell for a lower electronic or magnetic state. Its Fermi surface is in r²SCAN, PBEsol, LAK (the meta-GGA of Lebeda, Aschebrock and Kümmel), HSE06 and r²SCAN with spin–orbit coupling, all from that structure and any moments, with no further search. Spin–orbit coupling is left out unless it's named. The interpolated bands were cut into sheets at a row of energies, for a thermal mean at 295 K, and Chambers's formula was summed over the electrons' semiclassical orbits on them, without magnetic breakdown. Except in any section on phonons, the scattering isn't calculated. Every state is assumed to have either the same mean free path λ or the same relaxation time, whose size then cancels from the weak-field Hall coefficient.", "definitions": "The Hall tensor R is that of E = (R B) × J, and is negative for electrons. Its mean is a third of its trace. The Hall density is 1/|eR|, from that mean, and counts the carriers only for a single round pocket. ρλ is the resistivity times an equal path, and its mean is that of the mean conductivity. The Hall mobility is the size of the mean R over the mean resistivity, so in an anisotropic metal it mixes directions. It's left out where the anisotropy is extreme, or puts it above the mobility for every choice of axes. The ballistic conductance is per area of the named plane. x lies along a, y in the plane of a and b, and z at right angles to both.", "tests": "Our tests, as shares of a Hall tensor's largest component (or of 0.5e-10 m³/C, if that is more), for assumed scattering: in the main method, finer meshes and sheets moved about 4,000 metals' tensors at 0 K by a median 0.3%, about one in 100 by over 10%, and the worst by 56%. Our own sum over the triangles stands in for the orbits where the usual sheets failed, where ρλ differs over tenfold between directions, or where the tensors at 0 and 295 K lie very far apart. In PBEsol, VASP with BoltzTraP2 repeated 131 cells of up to 8 atoms within a median 2.5% for equal paths and 5% for equal times, though a tenth were over about 20% off, and the worst 73%. The finer settings moved the mean transverse magnetoresistance at 100 T nm by a median 0.3% of itself and up to 20%, where it's over 0.001%. HSE06's k-mesh is twice as coarse as the others', and neither it nor the phonons' meshes were tested.", "lab_check": "Our Hall coefficients missed their lab check, which was fixed beforehand for equal paths. In 15 nonmagnetic compounds at room temperature, two of them silicides and none an aluminide, the main method's differed from the measured ones by a median 59%, with one sign wrong, and 5 of 14 elements' signs were wrong too. For equal times the compounds' differed by 57%, with no sign wrong. With the phonons' own scattering they differed by 39%, with no sign wrong, in the 14 that gave a value. Most of the measurements are of films or were read off figures, and three doubtful ones were left out. Other studies of three of our worst misses, which we looked for only afterwards, differ from those used by up to tenfold and lie nearer to ours, so these figures may overstate our errors up to twofold.", "series": ["The Pt–Te system: Hall coefficients"], "doubts": ["Dispersion may matter to its structure, and was left out, so any weakly bound layers or chains may lie too far apart.", "Some of these results are doubtful; see the notes after them."], "with_the_phonons'_scattering": "Its phonons weren't calculated, so its stability is unchecked too.", "Hall_coefficient_at_295_K_for_assumed_scattering_1e-10_m3_C": {"r²SCAN": {"equal_mean_free_paths": {"field along a": 3.52, "field along c": 4.7, "mean": 3.91}, "equal_relaxation_times": {"field along a": 4.0, "field along c": 5.11, "mean": 4.37}}, "PBEsol": {"equal_mean_free_paths": {"field along a": 2.77, "field along c": 4.57, "mean": 3.37}, "equal_relaxation_times": {"field along a": 3.08, "field along c": 4.96, "mean": 3.71}}, "LAK": {"equal_mean_free_paths": {"field along a": 4.55, "field along c": 4.96, "mean": 4.69}, "equal_relaxation_times": {"field along a": 4.45, "field along c": 5.24, "mean": 4.71}}, "HSE06": {"equal_mean_free_paths": {"field along a": 4.07, "field along c": 4.72, "mean": 4.29}, "equal_relaxation_times": {"field along a": 4.2, "field along c": 4.88, "mean": 4.42}}, "r²SCAN with spin–orbit coupling": {"equal_mean_free_paths": {"field along a": 4.08, "field along c": 4.54, "mean": 4.24}, "equal_relaxation_times": {"field along a": 4.75, "field along c": 5.33, "mean": 4.94}}}, "its_mean_for_equal_paths": {"sign": "All 5 methods with a value have it positive, though they share that assumption.", "range_across_methods_1e-10_m3_C": 1.32, "as_percent_of_their_mean_size": 32.0}, "from_that_mean": {"r²SCAN": {"sign": "as of holes", "Hall_density_1e22_per_cm3": 1.6, "Hall_density_per_atom": 0.391, "Hall_mobility_for_each_nm_of_path_cm2_V_s": 1.81}, "PBEsol": {"sign": "as of holes", "Hall_density_1e22_per_cm3": 1.85, "Hall_density_per_atom": 0.454, "Hall_mobility_for_each_nm_of_path_cm2_V_s": 1.62}, "LAK": {"sign": "as of holes", "Hall_density_1e22_per_cm3": 1.33, "Hall_density_per_atom": 0.326, "Hall_mobility_for_each_nm_of_path_cm2_V_s": 2.1}, "HSE06": {"sign": "as of holes", "Hall_density_1e22_per_cm3": 1.46, "Hall_density_per_atom": 0.357, "Hall_mobility_for_each_nm_of_path_cm2_V_s": 1.94}, "r²SCAN with spin–orbit coupling": {"sign": "as of holes", "Hall_density_1e22_per_cm3": 1.47, "Hall_density_per_atom": 0.361, "Hall_mobility_for_each_nm_of_path_cm2_V_s": 1.87}}, "by_band_in_r²SCAN_for_equal_paths": {"about": "The bands near the Fermi level, upwards in energy, but for those with next to no part. Two that a screw axis sticks together on a face of the zone count as one.", "bands": [{"percent_of_the_conductivity": 8.1, "part_of_the_mean_Hall_coefficient_1e-10_m3_C": 0.622}, {"percent_of_the_conductivity": 19.8, "part_of_the_mean_Hall_coefficient_1e-10_m3_C": 0.627}, {"percent_of_the_conductivity": 23.4, "part_of_the_mean_Hall_coefficient_1e-10_m3_C": 0.856}, {"percent_of_the_conductivity": 48.7, "part_of_the_mean_Hall_coefficient_1e-10_m3_C": 1.8}]}, "magnetoresistance": {"about": "The rise of the resistivity in a field, in % and to no finer than 0.001, for equal paths. It depends only on the field times the path. A mean is over fields and currents along x, y and z. These values have no lab check.", "transverse_mean": {"r²SCAN": {"100 T nm": 1.4, "1000 T nm": 45.0}, "PBEsol": {"100 T nm": 1.5, "1000 T nm": 45.0}, "LAK": {"100 T nm": 1.2, "1000 T nm": 43.0}, "HSE06": {"100 T nm": 1.3, "1000 T nm": 45.0}, "r²SCAN with spin–orbit coupling": {"100 T nm": 1.3, "1000 T nm": 46.0}}, "longitudinal_mean": {"r²SCAN": {"100 T nm": 1.4, "1000 T nm": 48.0}, "PBEsol": {"100 T nm": 1.4, "1000 T nm": 47.0}, "LAK": {"100 T nm": 1.3, "1000 T nm": 45.0}, "HSE06": {"100 T nm": 1.3, "1000 T nm": 45.0}, "r²SCAN with spin–orbit coupling": {"100 T nm": 1.4, "1000 T nm": 58.0}}, "in_r²SCAN_at_100_T_nm": {"field along x": {"current along x": 0.56, "current along y": 0.53, "current along z": 2.3}, "field along y": {"current along x": 0.53, "current along y": 0.56, "current along z": 2.3}, "field along z": {"current along x": 1.4, "current along y": 1.4, "current along z": 2.9}}}, "Fermi_surface": {"r²SCAN": {"rho_lambda_1e-16_ohm_m2": {"along a": 17.0, "along c": 47.1, "mean": 21.6}, "mean_speed_1e5_m_s": 7.32, "ballistic_conductance_1e15_S_m2": {"(0001)": 0.233, "(10-10)": 0.406, "(11-20)": 0.4, "(10-11)": 0.407}}, "PBEsol": {"rho_lambda_1e-16_ohm_m2": {"along a": 16.6, "along c": 41.7, "mean": 20.8}, "mean_speed_1e5_m_s": 7.19, "ballistic_conductance_1e15_S_m2": {"(0001)": 0.252, "(10-10)": 0.418, "(11-20)": 0.414, "(10-11)": 0.419}}, "LAK": {"rho_lambda_1e-16_ohm_m2": {"along a": 17.4, "along c": 51.0, "mean": 22.3}, "mean_speed_1e5_m_s": 7.39, "ballistic_conductance_1e15_S_m2": {"(0001)": 0.219, "(10-10)": 0.395, "(11-20)": 0.388, "(10-11)": 0.396}}, "HSE06": {"rho_lambda_1e-16_ohm_m2": {"along a": 17.2, "along c": 51.7, "mean": 22.1}, "mean_speed_1e5_m_s": 8.16, "ballistic_conductance_1e15_S_m2": {"(0001)": 0.218, "(10-10)": 0.401, "(11-20)": 0.393, "(10-11)": 0.403}}, "r²SCAN with spin–orbit coupling": {"rho_lambda_1e-16_ohm_m2": {"along a": 17.3, "along c": 58.7, "mean": 22.6}, "mean_speed_1e5_m_s": 6.74, "ballistic_conductance_1e15_S_m2": {"(0001)": 0.201, "(10-10)": 0.396, "(11-20)": 0.388, "(10-11)": 0.398}}}, "at_0_K": {"Hall_coefficient_1e-10_m3_C": {"r²SCAN": {"equal_mean_free_paths": {"field along a": 2.91, "field along c": 4.8, "mean": 3.54}, "equal_relaxation_times": {"field along a": 3.95, "field along c": 5.15, "mean": 4.35}}}, "largest_change_of_a_component_with_finer_meshes_and_sheets_in_r²SCAN": {"equal_mean_free_paths": {"1e-10_m3_C": 0.011, "percent_of_the_largest_component": 0.2}, "equal_relaxation_times": {"1e-10_m3_C": 0.016, "percent_of_the_largest_component": 0.3}}}, "copper_calculated_likewise": {"Hall_coefficient_at_295_K_1e-10_m3_C": {"with_the_phonons'_scattering": {"r²SCAN": -0.399, "PBEsol": -0.389, "RPBE": -0.477}, "equal_mean_free_paths": {"r²SCAN": -0.357, "PBEsol": -0.358, "LAK": -0.35, "HSE06": -0.375}, "equal_relaxation_times": {"r²SCAN": -0.452, "PBEsol": -0.453, "LAK": -0.444, "HSE06": -0.472}}, "transverse_magnetoresistance_at_100_T_nm_percent": {"r²SCAN": 0.027, "PBEsol": 0.027, "LAK": 0.027, "HSE06": 0.028}}, "structure_in_r²SCAN": {"conventional_cell": {"lengths_A": [4.0074, 4.0074, 37.0008], "angles_deg": [90.0, 90.0, 120.0]}, "primitive_vectors_A": [[2.0037, 1.1568, 12.3336], [-2.0037, 1.1568, 12.3336], [0.0, -2.3137, 12.3336]], "fractional_sites": [["Pt", 0.0, 0.0, 0.0], ["Pt", 0.1467, 0.1467, 0.1467], ["Pt", 0.8533, 0.8533, 0.8533], ["Te", 0.296, 0.296, 0.296], ["Te", 0.704, 0.704, 0.704], ["Te", 0.4472, 0.4472, 0.4472], ["Te", 0.5528, 0.5528, 0.5528]]}, "notes_on_the_results": {"doubts": ["In HSE06 the program warned of a possible lower state, with a gap or unpaired spins, though true metals can get that warning too. None was searched for.", "In r²SCAN its ρλ differs 2.8-fold between directions, so a polycrystal's Hall coefficient can lie far from this mean."]}, "run_times": ["r²SCAN relaxation of the crystal, with a search for lower electronic states, in our DFT code (7 atoms): 729 s on 32 vCPUs (Intel Xeon).", "r²SCAN Fermi sheets at 295 K, with their orbits in a magnetic field, in our DFT code (7 atoms): 203 s on 16 vCPUs (Intel Xeon).", "r²SCAN Fermi sheets at 0 K, with their orbits in a magnetic field, in our DFT code, 2 runs (7 atoms): 114 to 178 s each on 16 vCPUs (AMD EPYC, Intel Xeon).", "PBEsol Fermi sheets at 295 K, with their orbits in a magnetic field, in our DFT code (7 atoms): 72 s on 16 vCPUs (AMD EPYC).", "LAK Fermi sheets at 295 K, with their orbits in a magnetic field, in our DFT code (7 atoms): 129 s on 16 vCPUs (Intel Xeon).", "HSE06 Fermi sheets at 295 K, with their orbits in a magnetic field, in our DFT code (7 atoms): 342 s on 16 vCPUs (Intel Xeon).", "r²SCAN with spin–orbit coupling Fermi sheets at 295 K, with their orbits in a magnetic field, in our DFT code (7 atoms): 664 s on 16 vCPUs (Intel Xeon)."]}